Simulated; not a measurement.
{"formula": "Ni21Pt2B6", "space_group": "Fm-3m", "property": "magnetic ground state among collinear orders", "method": {"name": "r²SCAN", "program": "dft", "known_error": "On metals of V to Ni other than oxides and halides in our tests, it told rightly whether a magnet has a net moment or is an antiferromagnet in 82 of 96, made strong magnets' net moments 14% too large on average, and gave moments to 13 of 22 that have no magnetic order. Its competing phases and elements may have used any of our builds. Put on one zero, their energies agreed within 0.13 meV per atom in nine of ten, but about one magnetic run in fifty ended in another state."}, "notes": ["The moments are spins alone, and a site's is that within a sphere whose radius is about 0.4 of its atom's shortest bond.", "A label such as Ni1 counts that element's sites, in the structure's order.", "The values with spin–orbit coupling rest on a further run, with no atom moved and the spins started along c. All the others leave it out.", "Moments that are too large can reverse the polarisation's sign, as they do in iron.", "In our tests r²SCAN made most magnetic metals' net moments too large, a few by over half. A weak moment can be several times too large, and even a large one may not be real."], "caution": "Some of these results are doubtful; see the notes after them.", "values": {"magnetic_order": "ferromagnetic", "kind_of_order_is_decided_in_this_method": true, "net_moment_μB_per_formula_unit": 3.07, "magnetisation_T": 0.13, "site_moments_μB": {"Ni1": 0.77, "Ni3": 0.21, "Pt": 0.05}, "spin_polarisation_at_fermi_level_percent": -38, "with_spin_orbit": {"sizes_of_spin_moments_μB": {"Ni": {"from": 0.01, "to": 0.75}}, "net_spin_moment_μB_per_formula_unit": 2.81}, "without_it_on_the_same_k_points": {"sizes_of_spin_moments_μB": {"Ni": {"from": 0.0, "to": 0.77}}, "net_spin_moment_μB_per_formula_unit": 3.14}, "list_of_orders": [{"order": "parallel spins", "energy_meV_per_magnetic_atom": 0}, {"order": "spins opposed in 1/4 of the Ni1–Ni1 pairs at 7.37 Å", "energy_meV_per_magnetic_atom": 2.7}, {"order": "spins opposed in half of the Ni1–Ni1 pairs at 7.37 Å", "energy_meV_per_magnetic_atom": 26}, {"order": "spins opposed in 2/3 of the Ni1–Ni1 pairs at 7.37 Å", "energy_meV_per_magnetic_atom": 44}]}, "structure": {"cell": {"a": 10.427}, "sites": [["Ni", "4a", 0, 0, 0], ["Ni", "32f", 0.3843, 0.3843, 0.3843], ["Ni", "48h", 0, 0.169, 0.169], ["Pt", "8c", 0.25, 0.25, 0.25], ["B", "24e", 0.2732, 0, 0]], "relaxed_in": "r²SCAN", "starting_structure": "a calculated one from the Alexandria database"}, "ground_state": {"method": "r²SCAN", "program": "dft", "energy_above_hull_meV_per_atom": 27}, "notes_on_the_results": {"notes": ["By their coarse meshes of k-points, the list's energies can be several meV off.", "The polarisation is averaged over about 0.1 eV, and is negative since it favours the minority spin.", "This is the lowest state found from five collinear starts. The list's distances and energies, per magnetic atom, are from rougher runs with fewer k-points, on the structure relaxed from parallel spins. With the two compared states relaxed and with the full k-points, the best other state lies 9.9 meV per magnetic atom higher. Most of the moment lies outside the spheres of the atoms that count as magnetic, so these energies aren't couplings between those atoms' spins. The best other state turns over less often than the simplest orders do, as with two layers up and two down, or unevenly, as with one spin in four. Against parallel spins, the lowest of the simplest lies at +31 meV per magnetic atom with the full k-points. The list leaves out the state without moments, which lies at +74. The atoms that count as magnetic here are 5% of the Ni."]}}